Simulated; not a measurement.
{"material": "amorphous SiO₂/largely crystalline HfO₂ with an oxide layer of 75% Sm and 25% Ti", "family": "dipole layers between amorphous silica and largely crystalline hafnia", "design": {"dopant": "Ti", "codopant": "Sm", "share": 75}, "added_cations_1e14_per_cm2": {"Sm": 5.44, "Ti": 1.81}, "method": "Learned potentials made this structure. NEP89 quenched the two films, and PET-MAD relaxed them, and then, with every mass set to 25 u, melted the middle of the stack at 5000 K, held it at 3200 K for 4.5 ps, cooled it to 1400 K in 9 ps and then to 100 K, and relaxed it. r²SCAN in our DFT code at 500 eV (PAW, Γ point, dipole correction) then relaxed it for up to 12 steps, towards 0.12 eV/Å. Atoms tagged 0 stayed where the potentials put them, and those tagged 2 moved as one body. The undoped stacks' and crystalline oxides' values were calculated beforehand in our DFT code, with the same PAW files. A threshold shift is the vacuum step of a blank, which is the same stack with a layer of HfO₂, less this stack's. The learned potential is poor for open 4f shells, so it melted Y in place of Sm, and only the DFT relaxation tells the two apart. There Sm is trivalent, with its 4f electrons held in the core, so their levels are left out of the gap.", "check_against_measurements": "This method missed its check: for six elements, differences between mean shifts were 0.32 V off, where 0.25 was allowed and predicting no change gives 0.44. That supports a large change's direction, and not its size. The other quantities are unchecked. No measured shift was compared for Sm. Measured with Ti alone, in other stacks: about +0.25 V for 1 nm of its oxide (Maeng et al., Applied Physics Letters 96, 082905, 2010).", "limits": "There is no silicon channel, gate metal or fixed charge, and the layer was put at the interface by hand. The potentials have no explicit long-range electrostatics. PET-MAD's energies favour large dipoles more than r²SCAN's do, so it probably exaggerates differences between layers. The slab's free faces can set its gap. The melt's height is fixed by an assumed volume for each oxide, which the added thickness mostly repeats.", "note": "This is one small glass. Its step scatters from glass to glass by 0.6 to 1.2 V, depending on the layer, so only the mean of many is a prediction. A state's shares are as our DFT code divides it among the atoms, and another division would give other shares.", "caution": "Some of these results are doubtful; see the notes after them.", "zero_of_the_shifts": "The blank only adds HfO₂ to HfO₂, which should shift nothing, yet its vacuum step lies 0.26 ± 0.05 V from that of the stack with no layer, for an unknown cause. So the zero of these shifts is unsure by about that much, and those from the blank were mostly more negative than the measured ones.", "threshold_shift_of_all_cells_V": {"mean": -0.375, "standard_error": 0.073, "cells": 128, "mean_from_the_stack_with_no_layer": -0.11}, "r2SCAN": {"vacuum_step_hafnia_less_silica_eV": -1.66, "slab_gap_eV": 3.17, "highest_filled_state_shares": {"Si": 0.03, "O": 0.94, "Hf": 0.01, "Sm": 0.01, "Ti": 0.02}, "lowest_empty_state_shares": {"Si": 0.0, "O": 0.21, "Hf": 0.06, "Sm": 0.02, "Ti": 0.72}, "threshold_shift_V": 0.12, "largest_force_left_eV_per_angstrom": 0.075, "dopants": {"Sm": {"effective_coordination_number": 5.98, "oxygen_bond_angstrom": 2.353, "share_of_its_oxygens_on_Si": 0.27, "share_of_its_oxygens_on_Hf": 0.8}, "Ti": {"effective_coordination_number": 3.79, "oxygen_bond_angstrom": 1.858, "share_of_its_oxygens_on_Si": 0.11, "share_of_its_oxygens_on_Hf": 0.78}}, "Si_O_Si_bridges": 43, "oxygens_on_one_Si": 10, "O_O_bonds": 0}, "structure_from_the_learned_potentials": {"cell_angstrom": [10.5, 10.5, 30.0], "elements": "Si O Si O O O O Si Si Si O Si Si O O O O O Si O O O Si Si O O Si O O Si Si O Si O O O O O Si O O Si O O O O O Si Si O O O O Si Si O O O O O O Si Si O O O O Si O Si O O O Hf Hf O Hf Hf O Hf Hf O O O O O O O O O Hf Hf Hf O O O O O O O Hf Hf Hf Hf O O O O Hf O O O Hf O O Hf O O O O O Hf O O O O O Hf O O O O Hf O Hf Hf Hf Hf O O O O O Hf O Sm O O Sm Ti Sm O O O Sm O O Sm O O O O O Sm Ti", "tags": "111110010000110110011101010101100001001110000101001011000001110010111011222111211211211111222111121211121212111112122212112122121112111112111221111111111111111111111", "positions_angstrom": [[6.152, 5.975, 9.844], [10.464, 6.253, 13.944], [1.755, 4.288, 10.88], [3.382, 1.141, 12.43], [7.218, 0.157, 10.297], [4.228, 0.771, 6.385], [3.615, 0.023, 8.739], [0.652, 6.785, 10.424], [8.544, 1.323, 6.501], [1.654, 8.799, 7.005], [7.317, 7.693, 6.482], [6.32, 3.353, 6.537], [6.927, 6.941, 12.358], [6.903, 2.849, 10.835], [10.498, 6.438, 8.926], [7.022, 5.848, 11.172], [0.211, 7.738, 11.679], [3.289, 8.769, 6.836], [4.272, 9.977, 7.354], [6.968, 8.319, 11.46], [2.462, 9.275, 12.166], [8.068, 7.014, 13.433], [1.027, 1.058, 6.216], [5.784, 3.028, 9.649], [3.034, 5.487, 8.402], [4.395, 2.457, 10.346], [7.544, 6.204, 7.124], [2.183, 7.261, 10.097], [8.376, 9.32, 8.365], [3.683, 2.65, 11.816], [7.522, 2.863, 12.407], [3.107, 3.1, 7.511], [0.102, 6.146, 7.346], [7.594, 2.522, 5.952], [7.888, 10.376, 6.085], [0.593, 5.332, 11.192], [9.104, 5.886, 6.818], [1.35, 9.315, 8.547], [2.052, 0.26, 11.937], [9.72, 0.304, 10.382], [2.371, 7.067, 13.542], [2.081, 4.222, 8.046], [1.308, 1.248, 7.822], [0.946, 4.78, 7.039], [2.177, 1.953, 5.438], [2.11, 3.114, 11.894], [8.712, 1.345, 8.145], [7.012, 9.9, 11.743], [7.343, 9.203, 7.085], [6.665, 4.953, 6.544], [9.066, 2.295, 12.122], [1.139, 9.95, 5.958], [6.962, 1.667, 13.418], [3.382, 6.232, 9.792], [8.544, 0.18, 9.269], [5.803, 9.532, 7.477], [6.145, 2.661, 8.015], [0.892, 7.412, 6.696], [7.179, 6.339, 8.703], [7.284, 4.182, 13.263], [1.432, 3.672, 9.416], [9.618, 0.787, 11.95], [2.012, 0.276, 8.933], [4.918, 3.121, 5.7], [3.205, 5.07, 10.923], [10.025, 1.533, 5.856], [1.802, 0.769, 10.421], [0.799, 7.453, 13.242], [5.475, 4.586, 9.458], [3.613, 2.255, 6.211], [4.829, 6.954, 9.897], [8.449, 10.26, 12.638], [2.001, 9.54, 22.713], [9.007, 7.869, 23.844], [0.268, 5.432, 22.235], [0.288, 3.52, 21.213], [9.007, 2.562, 21.611], [9.04, 7.051, 15.126], [9.016, 4.443, 22.741], [4.026, 5.438, 18.053], [5.493, 7.771, 20.076], [7.257, 6.624, 23.971], [8.965, 6.995, 18.221], [7.28, 1.003, 21.408], [5.505, 1.477, 23.418], [4.368, 7.994, 15.444], [7.141, 6.244, 20.214], [6.129, 0.178, 15.504], [3.844, 5.493, 16.124], [7.015, 8.981, 20.412], [3.748, 0.141, 23.25], [7.249, 0.141, 23.262], [5.504, 7.877, 23.837], [3.615, 8.837, 20.107], [3.751, 3.501, 21.231], [7.178, 1.596, 17.738], [2.052, 1.414, 19.587], [3.759, 9.063, 24.554], [5.929, 4.357, 17.971], [9.007, 1.473, 23.434], [0.127, 0.341, 19.492], [5.034, 1.359, 14.051], [3.878, 0.312, 19.51], [3.767, 5.436, 22.234], [3.803, 6.138, 20.262], [2.006, 1.477, 23.416], [0.681, 3.815, 17.842], [1.996, 6.97, 22.037], [5.384, 2.489, 17.519], [3.764, 0.97, 21.452], [0.687, 8.936, 19.943], [5.451, 9.795, 18.522], [2.012, 2.528, 21.64], [5.518, 4.449, 22.73], [0.504, 8.622, 14.4], [0.246, 0.139, 23.261], [5.498, 6.969, 22.031], [3.757, 6.622, 23.974], [4.626, 3.195, 13.002], [0.253, 9.059, 24.562], [7.45, 5.95, 15.96], [7.191, 0.323, 19.41], [7.246, 9.062, 24.562], [3.806, 1.037, 17.551], [2.016, 4.447, 22.732], [0.258, 6.618, 23.98], [7.259, 3.541, 21.202], [7.272, 5.433, 22.233], [8.916, 9.895, 18.958], [5.292, 2.799, 15.554], [0.413, 0.958, 17.601], [5.506, 9.542, 22.702], [4.352, 9.656, 16.416], [0.333, 6.128, 20.12], [2.032, 2.363, 17.52], [7.311, 5.865, 18.005], [5.522, 2.569, 21.653], [2.003, 7.872, 23.842], [5.491, 6.952, 18.238], [2.235, 6.536, 18.182], [0.255, 0.986, 21.452], [9.01, 6.966, 22.036], [9.001, 9.536, 22.716], [2.044, 7.434, 19.989], [2.369, 9.237, 16.746], [4.115, 8.464, 13.293], [8.798, 4.479, 18.117], [5.422, 1.696, 19.683], [9.181, 2.431, 17.406], [7.866, 0.087, 14.77], [9.006, 7.962, 20.096], [0.583, 0.606, 12.678], [3.579, 3.502, 18.192], [5.7, 10.141, 12.665], [0.942, 0.065, 15.459], [1.858, 1.991, 15.659], [5.504, 6.699, 13.118], [5.716, 4.933, 14.576], [3.683, 10.472, 14.702], [8.398, 8.984, 15.337], [9.102, 1.831, 19.632], [9.157, 1.112, 15.451], [0.122, 6.274, 16.518], [2.222, 7.093, 15.846], [10.403, 5.523, 18.133]]}, "structure_after_r2SCAN": {"cell_angstrom": [10.5, 10.5, 30.0], "elements": "Si O Si O O O O Si Si Si O Si Si O O O O O Si O O O Si Si O O Si O O Si Si O Si O O O O O Si O O Si O O O O O Si Si O O O O Si Si O O O O O O Si Si O O O O Si O Si O O O Hf Hf O Hf Hf O Hf Hf O O O O O O O O O Hf Hf Hf O O O O O O O Hf Hf Hf Hf O O O O Hf O O O Hf O O Hf O O O O O Hf O O O O O Hf O O O O Hf O Hf Hf Hf Hf O O O O O Hf O Sm O O Sm Ti Sm O O O Sm O O Sm O O O O O Sm Ti", "tags": "111110010000110110011101010101100001001110000101001011000001110010111011222111211211211111222111121211121212111112122212112122121112111112111221111111111111111111111", "positions_angstrom": [[6.175, 5.931, 9.845], [10.367, 6.002, 13.813], [1.749, 4.253, 10.882], [3.351, 1.076, 12.365], [7.209, 0.142, 10.261], [4.228, 0.771, 6.385], [3.615, 0.023, 8.739], [0.645, 6.753, 10.396], [8.544, 1.323, 6.501], [1.654, 8.799, 7.005], [7.317, 7.693, 6.482], [6.32, 3.353, 6.537], [6.995, 6.854, 12.273], [6.896, 2.792, 10.786], [10.498, 6.438, 8.926], [7.143, 5.754, 11.103], [0.093, 7.68, 11.61], [3.289, 8.769, 6.836], [4.272, 9.977, 7.354], [6.972, 8.228, 11.351], [2.367, 9.226, 11.99], [8.082, 7.062, 13.377], [1.027, 1.058, 6.216], [5.77, 3.0, 9.629], [3.034, 5.487, 8.402], [4.369, 2.417, 10.29], [7.544, 6.204, 7.124], [2.189, 7.219, 10.114], [8.376, 9.32, 8.365], [3.661, 2.593, 11.757], [7.519, 2.756, 12.35], [3.107, 3.1, 7.511], [0.102, 6.146, 7.346], [7.594, 2.522, 5.952], [7.888, 10.376, 6.085], [0.597, 5.307, 11.179], [9.104, 5.886, 6.818], [1.35, 9.315, 8.547], [2.013, 0.225, 11.857], [9.73, 0.222, 10.367], [2.252, 6.914, 13.31], [2.081, 4.222, 8.046], [1.308, 1.248, 7.822], [0.946, 4.78, 7.039], [2.177, 1.953, 5.438], [2.099, 3.078, 11.894], [8.712, 1.345, 8.145], [6.997, 9.804, 11.647], [7.343, 9.203, 7.085], [6.665, 4.953, 6.544], [9.059, 2.184, 12.074], [1.139, 9.95, 5.958], [6.916, 1.545, 13.298], [3.392, 6.192, 9.805], [8.544, 0.18, 9.269], [5.803, 9.532, 7.477], [6.145, 2.661, 8.015], [0.892, 7.412, 6.696], [7.179, 6.339, 8.703], [7.37, 4.071, 13.216], [1.437, 3.66, 9.411], [9.596, 0.682, 11.931], [2.012, 0.276, 8.933], [4.918, 3.121, 5.7], [3.207, 5.021, 10.922], [10.025, 1.533, 5.856], [1.763, 0.834, 10.388], [0.658, 7.235, 13.128], [5.462, 4.563, 9.463], [3.613, 2.255, 6.211], [4.842, 6.911, 9.952], [8.433, 10.12, 12.57], [1.989, 9.205, 22.486], [8.995, 7.534, 23.616], [0.256, 5.097, 22.008], [0.279, 3.202, 20.988], [8.995, 2.233, 21.386], [9.042, 6.88, 15.081], [9.005, 4.108, 22.513], [4.019, 5.177, 17.901], [5.485, 7.475, 19.888], [7.246, 6.289, 23.744], [8.932, 6.796, 17.922], [7.281, 0.693, 21.183], [5.494, 1.142, 23.19], [4.398, 7.738, 15.219], [7.126, 5.96, 19.994], [6.072, -0.063, 15.295], [3.776, 5.216, 15.984], [6.97, 8.733, 20.156], [3.736, -0.194, 23.023], [7.238, -0.194, 23.034], [5.493, 7.542, 23.609], [3.631, 8.538, 19.896], [3.744, 3.173, 21.022], [7.157, 1.329, 17.505], [2.043, 1.157, 19.404], [3.748, 8.728, 24.326], [5.926, 4.117, 17.71], [8.996, 1.138, 23.206], [0.128, 0.098, 19.232], [4.995, 1.181, 13.913], [3.855, 0.02, 19.274], [3.756, 5.101, 22.006], [3.798, 5.83, 20.051], [1.995, 1.142, 23.188], [0.683, 3.58, 17.712], [1.984, 6.635, 21.809], [5.363, 2.237, 17.358], [3.764, 0.636, 21.227], [0.735, 8.699, 19.666], [5.426, 9.55, 18.251], [2.002, 2.198, 21.412], [5.506, 4.114, 22.503], [0.355, 8.346, 14.331], [0.235, -0.196, 23.033], [5.486, 6.634, 21.804], [3.746, 6.287, 23.747], [4.644, 3.093, 12.917], [0.241, 8.724, 24.334], [7.441, 5.754, 15.796], [7.188, 0.063, 19.155], [7.235, 8.727, 24.334], [3.773, 0.8, 17.347], [2.005, 4.112, 22.504], [0.246, 6.283, 23.753], [7.245, 3.226, 20.97], [7.261, 5.098, 22.006], [8.916, 9.675, 18.679], [5.229, 2.548, 15.425], [0.472, 0.732, 17.354], [5.495, 9.207, 22.474], [4.38, 9.38, 16.222], [0.311, 5.863, 19.916], [2.052, 2.168, 17.338], [7.297, 5.632, 17.813], [5.514, 2.239, 21.44], [1.992, 7.537, 23.614], [5.468, 6.704, 18.04], [2.211, 6.259, 18.018], [0.223, 0.656, 21.225], [8.999, 6.631, 21.808], [8.989, 9.201, 22.488], [2.046, 7.171, 19.791], [2.42, 8.972, 16.613], [4.083, 8.284, 13.024], [8.787, 4.262, 18.001], [5.411, 1.395, 19.472], [9.182, 2.23, 17.104], [7.856, -0.165, 14.653], [9.028, 7.721, 19.874], [0.564, 0.517, 12.661], [3.597, 3.25, 18.087], [5.66, 10.047, 12.51], [1.076, -0.1, 15.194], [1.923, 1.944, 15.466], [5.554, 6.533, 12.944], [5.652, 4.788, 14.477], [3.607, 10.249, 14.548], [8.358, 8.814, 15.375], [9.102, 1.564, 19.401], [9.184, 0.897, 15.179], [0.101, 5.953, 16.345], [2.176, 6.825, 15.664], [10.397, 5.257, 17.977]]}, "notes_on_the_results": {"known_limit": "Where our DFT code holds a lanthanide's 4f shell in the core, it uses pslibrary's PAW files with an added f projector. That projector was set by agreement with VASP, so a repeat in VASP isn't wholly independent. "}, "run_times": ["melt and quench of 2 cells with the learned potential PET-MAD, 64 runs (165 atoms): 2,816 to 5,030 s each on 4 vCPUs (AMD EPYC, Intel Xeon).", "r²SCAN relaxation in our DFT code, 128 runs (165 atoms): 167 to 1,316 s each on 16 vCPUs (AMD EPYC, Intel Xeon).", "HSE06 single point in our DFT code, 4 runs (165 atoms): 504 to 948 s each on 16 vCPUs (AMD EPYC, Intel Xeon)."]}